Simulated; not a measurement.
{"material": "amorphous Sc₀.₆La₀.₄O₁.₅ on Si", "family": "amorphous insulators on silicon, germanium and other cubic channels", "design": {"channel": "Si", "host": "Sc", "guest": "La", "share": 0.4, "nitrogen": 0}, "what": "one cell of amorphous Sc₀.₆La₀.₄O₁.₅", "formula": "La16Sc24O60", "method": "Quenched from the melt with the learned potential PET-MAD, which also gave the vibrations, and relaxed with its cell in r²SCAN (our DFT code). The gap with vibrations is from one snapshot, so its difference from the gap at rest is noisy. A gap is at Γ. It passes over one filled level for every 20 anions, and up to as many empty ones that are spread over fewer than ten atoms. The optical permittivity is from r²SCAN in VASP.", "check_against_measurements": {"summary": "This method failed its check, against internal photoemission from one group on 12 channels and photoemission from seven groups on silicon. Between channels, a change in the insulator's conduction edge over the channel's valence edge was 0.68 eV off (root mean square), where 0.5 was allowed and predicting no change gives 0.70. A change of insulator was 0.69 eV off for electrons, against 0.64, and 0.87 for holes, against 0.92. Without silica, both were about twice as far off as predicting no change. Against internal photoemission, the conduction edges of insulators other than silica lay 0.5 eV too low on silicon, on average, and 0.5 eV too high on germanium. Barriers for holes were 0.7 eV too high on average, and Al₂O₃'s and HfO₂'s on silicon 0.9 to 2.3 eV too high. Nine of the alloy channels weren't compared, SiGe among them. The channel's gap, which the barrier for electrons subtracts, is unchecked, as are the density, the permittivity and the bonds.", "properties": {}}, "caveats": ["By our own rule, a cell is partly crystallised if its cations' strongest Bragg peak is over half a perfect crystal's. Glassy ones have 0.15 to 0.4 of it, and some lie between.", "The hybrid's gaps of these glasses can miss those of real films by about 2 eV either way. Silica's is 9.9 eV against a measured 8.9 (Afanas'ev and Stesmans, 2000)."], "quench_ps": 13.8, "partly_crystallised": false, "density_g_cm3": 4.971, "optical_permittivity_zz": 4.234, "gap_ev": {"r2scan": 4.325, "hse06": 5.456, "dielectric_dependent_pbe0": 6.078, "dielectric_dependent_pbe0_with_vibrations": 5.836}, "cations": {"La": {"anions_around": 7.25, "median_bond_angstrom": 2.509}, "Sc": {"anions_around": 5.75, "median_bond_angstrom": 2.11}}, "largest_force_left_ev_angstrom": 0.028, "structure_from_learned_potential": {"lattice_angstrom": [[11.182, 0.0, 0.0], [0.0, 11.182, 0.0], [0.0, 0.0, 11.182]], "sites_fractional": [["O", 0.4091, 0.9191, 0.1068], ["La", 0.48, 0.8601, 0.9245], ["Sc", 0.1587, 0.1703, 0.5769], ["O", 0.1283, 0.5899, 0.8052], ["La", 0.5475, 0.1811, 0.4631], ["O", 0.9961, 0.589, 0.4168], ["Sc", 0.2421, 0.8392, 0.1405], ["La", 0.3341, 0.4253, 0.5358], ["O", 0.5207, 0.065, 0.6371], ["Sc", 0.8304, 0.6473, 0.5336], ["Sc", 0.7482, 0.8903, 0.2933], ["O", 0.0691, 0.5328, 0.1881], ["O", 0.7685, 0.5647, 0.8862], ["O", 0.4941, 0.815, 0.7024], ["O", 0.0917, 0.8199, 0.4732], ["Sc", 0.3009, 0.6348, 0.8442], ["O", 0.8058, 0.8079, 0.4515], ["O", 0.7151, 0.3114, 0.3984], ["Sc", 0.387, 0.7089, 0.5845], ["O", 0.0625, 0.1391, 0.8407], ["O", 0.2372, 0.4328, 0.349], ["La", 0.5999, 0.5735, 0.7513], ["O", 0.8924, 0.225, 0.0789], ["O", 0.2428, 0.6215, 0.5082], ["O", 0.9181, 0.9704, 0.253], ["O", 0.3171, 0.2165, 0.4833], ["O", 0.3451, 0.2758, 0.8784], ["O", 0.7302, 0.0323, 0.4252], ["O", 0.2569, 0.7764, 0.7054], ["Sc", 0.8988, 0.1626, 0.7542], ["Sc", 0.7282, 0.0342, 0.9757], ["Sc", 0.3763, 0.957, 0.6638], ["O", 0.7444, 0.1774, 0.8565], ["O", 0.0037, 0.2968, 0.3006], ["O", 0.9658, 0.5876, 0.643], ["O", 0.5136, 0.4452, 0.3502], ["Sc", 0.0174, 0.1168, 0.013], ["O", 0.5276, 0.6255, 0.5045], ["La", 0.1466, 0.3632, 0.8482], ["Sc", 0.6751, 0.4276, 0.2488], ["O", 0.5752, 0.5573, 0.1566], ["O", 0.9993, 0.8317, 0.7002], ["O", 0.0884, 0.7506, 0.1679], ["Sc", 0.8488, 0.845, 0.807], ["La", 0.8383, 0.1679, 0.2819], ["O", 0.3894, 0.881, 0.486], ["Sc", 0.2146, 0.9379, 0.4438], ["Sc", 0.4387, 0.9062, 0.2916], ["La", 0.1389, 0.9029, 0.8329], ["O", 0.4927, 0.6499, 0.9229], ["Sc", 0.9023, 0.6026, 0.2674], ["Sc", 0.1059, 0.6195, 0.0258], ["O", 0.1348, 0.2505, 0.0701], ["La", 0.9436, 0.963, 0.516], ["O", 0.5001, 0.0702, 0.3035], ["O", 0.2596, 0.5118, 0.9807], ["Sc", 0.6329, 0.4579, 0.4903], ["Sc", 0.5505, 0.1397, 0.1461], ["O", 0.8147, 0.9905, 0.6998], ["O", 0.7548, 0.4979, 0.6108], ["O", 0.3357, 0.702, 0.2669], ["O", 0.1526, 0.3476, 0.6302], ["Sc", 0.5004, 0.6319, 0.3124], ["La", 0.531, 0.2203, 0.7915], ["O", 0.1292, 0.9749, 0.0525], ["O", 0.5353, 0.349, 0.6042], ["La", 0.7793, 0.3618, 0.9556], ["O", 0.9582, 0.7294, 0.9393], ["Sc", 0.9417, 0.5761, 0.8228], ["La", 0.3052, 0.116, 0.0042], ["Sc", 0.1076, 0.6985, 0.6117], ["La", 0.2153, 0.2306, 0.293], ["La", 0.9518, 0.3914, 0.5528], ["La", 0.4378, 0.429, 0.0414], ["O", 0.8288, 0.4746, 0.1535], ["O", 0.9194, 0.3483, 0.7678], ["O", 0.5802, 0.398, 0.8873], ["O", 0.6936, 0.8615, 0.9237], ["La", 0.6527, 0.8928, 0.5855], ["O", 0.7031, 0.0293, 0.1534], ["O", 0.5854, 0.7976, 0.2881], ["Sc", 0.1753, 0.5982, 0.3336], ["O", 0.9642, 0.1759, 0.5885], ["O", 0.7527, 0.56, 0.3728], ["O", 0.3911, 0.2381, 0.1429], ["O", 0.6459, 0.2903, 0.1375], ["La", 0.7013, 0.6746, 0.0438], ["O", 0.2074, 0.0087, 0.628], ["O", 0.242, 0.7615, 0.9685], ["O", 0.2617, 0.9589, 0.2769], ["O", 0.8308, 0.7553, 0.1844], ["Sc", 0.0038, 0.3742, 0.137], ["O", 0.0002, 0.4683, 0.9673], ["O", 0.389, 0.5613, 0.7047], ["Sc", 0.9634, 0.8647, 0.1123], ["O", 0.3395, 0.9907, 0.8371], ["O", 0.5418, 0.087, 0.9695], ["O", 0.111, 0.0886, 0.4244], ["O", 0.9038, 0.976, 0.9596], ["O", 0.7545, 0.7385, 0.689]]}, "structure_after_r2scan": {"lattice_angstrom": [[11.402, -0.103, 0.263], [-0.103, 11.053, 0.274], [0.263, 0.274, 11.31]], "sites_fractional": [["O", 0.4131, 0.9472, 0.1132], ["La", 0.4789, 0.8641, 0.9309], ["Sc", 0.1662, 0.1734, 0.5842], ["O", 0.1426, 0.5953, 0.8052], ["La", 0.5177, 0.1965, 0.4543], ["O", 0.9672, 0.5754, 0.4183], ["Sc", 0.2649, 0.8314, 0.1533], ["La", 0.3338, 0.4372, 0.5294], ["O", 0.5228, 0.0676, 0.6271], ["Sc", 0.8527, 0.665, 0.5479], ["Sc", 0.7585, 0.8879, 0.2769], ["O", 0.0499, 0.5172, 0.1979], ["O", 0.7887, 0.5921, 0.8823], ["O", 0.4956, 0.8108, 0.6983], ["O", 0.0699, 0.8313, 0.5093], ["Sc", 0.31, 0.6395, 0.8478], ["O", 0.817, 0.8091, 0.4378], ["O", 0.694, 0.3144, 0.3887], ["Sc", 0.3868, 0.7112, 0.5841], ["O", 0.086, 0.1355, 0.8595], ["O", 0.2038, 0.4332, 0.3664], ["La", 0.598, 0.5858, 0.7433], ["O", 0.8819, 0.221, 0.0553], ["O", 0.2337, 0.6377, 0.5058], ["O", 0.9211, 0.9857, 0.1961], ["O", 0.3134, 0.2293, 0.4785], ["O", 0.3556, 0.2833, 0.8784], ["O", 0.7481, 0.0288, 0.4006], ["O", 0.2622, 0.7833, 0.709], ["Sc", 0.9147, 0.1449, 0.7736], ["Sc", 0.7274, 0.0393, 0.9699], ["Sc", 0.3808, 0.9556, 0.6694], ["O", 0.7465, 0.1803, 0.8411], ["O", 0.9819, 0.2692, 0.2887], ["O", 0.9747, 0.5867, 0.6564], ["O", 0.4964, 0.4419, 0.3585], ["Sc", 0.0062, 0.0975, 0.0343], ["O", 0.5234, 0.6263, 0.5034], ["La", 0.1475, 0.3632, 0.8511], ["Sc", 0.6461, 0.4188, 0.238], ["O", 0.5664, 0.5564, 0.1458], ["O", 0.9897, 0.7941, 0.754], ["O", 0.1181, 0.731, 0.2036], ["Sc", 0.8286, 0.8591, 0.7877], ["La", 0.7969, 0.1794, 0.2545], ["O", 0.3895, 0.8841, 0.491], ["Sc", 0.2116, 0.9326, 0.4615], ["Sc", 0.4384, 0.9012, 0.3047], ["La", 0.1365, 0.9013, 0.8481], ["O", 0.4933, 0.6468, 0.9146], ["Sc", 0.8735, 0.578, 0.269], ["Sc", 0.1225, 0.6058, 0.0483], ["O", 0.1218, 0.24, 0.0772], ["La", 0.9352, 0.9974, 0.4896], ["O", 0.5077, 0.0672, 0.3086], ["O", 0.2623, 0.5069, 0.9847], ["Sc", 0.6348, 0.4621, 0.4848], ["Sc", 0.529, 0.1182, 0.1372], ["O", 0.8186, 0.9923, 0.6711], ["O", 0.7625, 0.5072, 0.5898], ["O", 0.3763, 0.7242, 0.2567], ["O", 0.1615, 0.3503, 0.6401], ["Sc", 0.52, 0.6357, 0.3123], ["La", 0.5403, 0.2203, 0.7823], ["O", 0.1289, 0.9573, 0.0568], ["O", 0.5317, 0.3548, 0.6033], ["La", 0.7871, 0.3681, 0.9348], ["O", 0.0047, 0.7299, 0.9845], ["Sc", 0.9676, 0.6157, 0.8425], ["La", 0.2911, 0.1199, 0.9981], ["Sc", 0.1176, 0.7009, 0.6341], ["La", 0.1987, 0.2398, 0.2907], ["La", 0.9573, 0.3925, 0.5783], ["La", 0.442, 0.4221, 0.0242], ["O", 0.8158, 0.4527, 0.1531], ["O", 0.9336, 0.3333, 0.7798], ["O", 0.594, 0.4034, 0.8737], ["O", 0.6932, 0.8623, 0.9222], ["La", 0.6451, 0.8895, 0.5523], ["O", 0.6914, 0.0194, 0.1444], ["O", 0.5964, 0.8102, 0.3095], ["Sc", 0.1356, 0.5931, 0.3467], ["O", 0.9822, 0.1738, 0.6047], ["O", 0.7092, 0.565, 0.3382], ["O", 0.3778, 0.2302, 0.1392], ["O", 0.6272, 0.2778, 0.1335], ["La", 0.7062, 0.6751, 0.0412], ["O", 0.2179, 0.0123, 0.6354], ["O", 0.2649, 0.7623, 0.9794], ["O", 0.2598, 0.9404, 0.2931], ["O", 0.8393, 0.7429, 0.1849], ["Sc", 0.989, 0.3633, 0.131], ["O", 0.0065, 0.4738, 0.9711], ["O", 0.3872, 0.5643, 0.7055], ["Sc", 0.9946, 0.8358, 0.1297], ["O", 0.3471, 0.991, 0.8397], ["O", 0.5498, 0.0833, 0.9569], ["O", 0.1233, 0.0893, 0.4323], ["O", 0.9008, 0.9953, 0.9113], ["O", 0.7451, 0.7481, 0.6728]]}, "run_times": ["r²SCAN and HSE06 on the channel's crystal in our DFT code (8 atoms): 26 s on 16 vCPUs (Intel Xeon).", "melt, quench and vibrations of the glass with PET-MAD, 6 runs (100 atoms): 1,692 to 2,012 s each on 4 vCPUs (AMD EPYC).", "r²SCAN relaxation of the glass in our DFT code, 6 runs (100 atoms): 200 to 399 s each on 16 vCPUs (AMD EPYC, Intel Xeon).", "levels of the glass in our DFT code, once with HSE06 and twice with dielectric-dependent PBE0, 6 runs (100 atoms): 235 to 506 s each on 16 vCPUs (AMD EPYC, Intel Xeon).", "melt and quench of the insulator on the channel with PET-MAD, 10 runs (214 atoms): 553 to 5,271 s each on 16 vCPUs (AMD EPYC, Intel Xeon).", "r²SCAN relaxation of the stack in our DFT code, 10 runs (214 atoms): 145 to 315 s each on 16 vCPUs (AMD EPYC, Intel Xeon)."]}